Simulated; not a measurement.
{"formula": "NbFeB4", "space_group": "Pbam", "property": "altermagnetism and spin splitting", "method": {"name": "r²SCAN", "program": "dft", "known_error": "Its classing of a given order agreed with a second analysis for all 137 antiferromagnets in our tests, so it is as sure as the calculated order and structure."}, "notes": ["The remaining notes are on the crystal's structure and ground state.", "r²SCAN puts the magnetic metals Cr, Fe and Co too low in energy beside many of their compounds, so one that has been made can seem unstable, most of all where that element is among its competing phases.", "r²SCAN can give a metal moments that are too large, or that the real one lacks, and can choose the wrong order."], "values": {"is_altermagnet": false, "largest_spin_moment_within_a_sphere_μB": 0.98, "best_other_order_less_best_altermagnet_meV_per_magnetic_atom": -15}, "structure": {"cell": {"a": 5.714, "b": 11.083, "c": 3.148}, "sites": [["Nb", "4g", 0.1276, 0.1524, 0], ["Fe", "4g", 0.1353, 0.4093, 0], ["B", "4h", 0.0244, 0.6944, 0.5], ["B", "4h", 0.1164, 0.5479, 0.5], ["B", "4h", 0.1311, 0.9678, 0.5], ["B", "4h", 0.2096, 0.8124, 0.5]], "relaxed_in": "r²SCAN", "starting_structure": "a calculated one from the Alexandria database"}, "ground_state": {"method": "r²SCAN", "program": "dft", "energy_above_hull_meV_per_atom": 118, "magnetic_order": "antiferromagnetic"}, "notes_on_the_results": {"notes": ["In the calculated order, spins are parallel out to 2.54 Å, and opposed in all of the Fe–Fe pairs at 3.15 Å and in all at 4.04 Å. The real crystal's pattern can be another.", "It isn't an altermagnet, since a translation takes one spin's atoms to the other's, which makes the two spins' bands the same at every k-point. Of the orders that were searched, the best altermagnet lies 15 meV per Fe higher. That compares the best order of each sort on the structure and k-points of the search's rougher runs, and so leaves out what each gains by relaxing."]}}